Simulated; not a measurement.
{"formula": "Mn2VSbO6", "space_group": "P2_1/c", "property": "refractive index and optical absorption", "method": {"name": "r²SCAN+U by independent particles, moved to HSE06's gap, without excitons, local fields, phonons or spin–orbit coupling", "program": "dft", "known_error": "We have no test on magnets, and in our tests on 54 other crystals with direct gaps over 1.2 eV, it missed the refractive index measured below the gap by 3% on average."}, "notes": ["In a magnet one shift for all transitions is crude, and those within an ion's own shell, which colour many such crystals, are missing. If p, d or f levels of Sb form a band edge, spin–orbit coupling mixes them, which can brighten a weak or forbidden transition, though not one that parity forbids, and can shrink the spread between polarisations.", "The onsets share the error of HSE06's gap. In our tests on 44 magnetic insulators of 3d metals, HSE06 missed the measured gap, mostly an edge of absorption, by 0.7 eV on average, and was usually too wide.", "The remaining notes are on the crystal's structure and ground state.", "In our tests on oxides, the gap in r²SCAN with a U missed measured ones by 0.5 eV on average, and was about as often too wide as too narrow.", "r²SCAN+U can choose the wrong magnetic order, or give one to a crystal that really has none."], "caution": "Some of these results are doubtful; see the notes after them.", "structure": {"cell": {"a": 5.229, "b": 5.378, "c": 9.242, "beta": 123.56}, "sites": [["Mn", "4e", 0.2329, 0.0487, 0.7454], ["V", "2a", 0, 0, 0], ["Sb", "2d", 0.5, 0, 0.5], ["O", "4e", 0.1294, 0.1904, 0.4414], ["O", "4e", 0.2427, 0.6953, 0.4305], ["O", "4e", 0.3783, 0.0601, 0.2566]], "relaxed_in": "r²SCAN+U (U = 1.7 eV on Mn and 1 eV on V)", "starting_structure": "a calculated one from the Open Quantum Materials Database"}, "values": {"refractive_index_at_long_wavelengths": 2.04, "electronic_permittivity": 4.16, "refractive_index_at_589_nm": 2.09, "refractive_index_at_589_nm_by_polarisation": {"at 58° from c": 2.05, "along b": 2.1, "at 25° from a": 2.12}, "birefringence_at_long_wavelengths": 0.06, "birefringence_at_589_nm": 0.072, "abbe_number": 27, "onset_of_direct_absorption_at_1_per_μm_eV": 3.26, "onset_above_band_gap_eV": 0.13, "onset_of_direct_absorption_at_10_per_μm_eV": 3.31, "direct_absorption_at_589_nm_per_μm": 0, "efficiency_of_an_ideal_solar_cell_0.5_μm_thick_by_direct_absorption_percent": 1.4}, "ground_state": {"method": "r²SCAN+U", "program": "dft", "energy_above_hull_meV_per_atom": 35, "magnetic_order": "antiferromagnetic"}, "notes_on_the_results": {"notes": ["Every transition is moved up by 1.59 eV, which makes the least direct gap 3.18 eV, as in HSE06. The band gap in HSE06 is 3.13 eV, and without phonons nothing is absorbed between the two.", "The transition across r²SCAN+U's least direct gap is forbidden or nearly so: its Kane energy 2|p|²/m is under 0.01 eV. No transition at that point up to 3.0 eV higher has a mean Kane energy of 1 eV.", "Some polarisation reaches 1 per μm at 3.24 eV, but from 3.55 to 3.92 eV none does, and only at 3.98 eV do they all. The first polarisation lies at 8° from c and the last perpendicular to the ab plane, 44° apart. In between, the strongest absorption falls back to 0.00 per μm, at 3.74 eV.", "Up to 10 eV, the mean ε₂, smoothed, has peaks of 0.58 at 3.3 eV, 1.9 at 5.8 eV and 4.7 at 9.2 eV.", "Sunlight (AM1.5G) offers 1.2 mA/cm² above the band gap of 3.13 eV, of which a film 500 nm thick on a mirror, with no reflection at its front, absorbs 0.6. With only the radiative loss of a perfect absorber with that gap, a film's efficiency would be 1.4%.", "A weaker band lies below the main absorption, and the onset at 1 per μm may be either's."]}, "run_times": {"this_property": ["HSE06 single point with band energies (40 atoms, 16 k-points, bands at 1 k-point, spin-polarised): 7.7 min on 32 vCPUs (AMD EPYC).", "r²SCAN+U single point with independent-particle optics, 2 runs (40 atoms, 96 k-points, spin-polarised): 95 s (1 k-point for the optics, 113 empty bands) and 92 min (162 empty bands) on 16 vCPUs (AMD EPYC).", "Together these used 29 vCPU-hours."]}}